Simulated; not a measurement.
{"formula": "C14H32N6", "space_group": "P-1", "property": "spin–orbit splittings at the band edges", "method": {"name": "r²SCAN with spin–orbit coupling", "program": "dft", "known_error": "In our tests on 11 semiconductors with no atom heavier than tellurium, r²SCAN's split-off energies were typically 5% under the measured ones (in Carrier and Wei, arXiv:cond-mat/0403409), while its gaps are usually too narrow, and its spin splittings have had only one test against measurement (Sakano et al., arXiv:1205.3005)."}, "notes": ["The bands, and so the gap, were made self-consistent with spin–orbit coupling, with no atom moved.", "The crystal has an inversion, which with time reversal keeps every level twofold, so no band's spins are split.", "Coordinates of k are in the reciprocal axes of the conventional cell.", "The remaining notes are on the crystal's structure and ground state.", "In a crystal of molecules, the gap in r²SCAN+rVV10 was typically 35 to 45% narrower than by G₀W₀ in our tests."], "structure": {"cell": {"a": 6.14, "b": 6.347, "c": 10.465, "alpha": 98.66, "beta": 92.85, "gamma": 109.96}, "sites": [["C", "2i", 0.0273, 0.4737, 0.0665], ["C", "2i", 0.0383, 0.8054, 0.3427], ["C", "2i", 0.1775, 0.6599, 0.2898], ["C", "2i", 0.3521, 0.1814, 0.4091], ["C", "2i", 0.4047, 0.0402, 0.8444], ["C", "2i", 0.4364, 0.7105, 0.1192], ["C", "2i", 0.423, 0.7586, 0.6564], ["H", "2i", 0.0246, 0.804, 0.4465], ["H", "2i", 0.0822, 0.3233, 0.0524], ["H", "2i", 0.0958, 0.4829, 0.305], ["H", "2i", 0.1318, 0.5752, 0.8851], ["H", "2i", 0.1403, 0.267, 0.7058], ["H", "2i", 0.1683, 0.0374, 0.2294], ["H", "2i", 0.1767, 0.9093, 0.6806], ["H", "2i", 0.2423, 0.0243, 0.8888], ["H", "2i", 0.2847, 0.6376, 0.5837], ["H", "2i", 0.3523, 0.7289, 0.3421], ["H", "2i", 0.3361, 0.3437, 0.4518], ["H", "2i", 0.3687, 0.0958, 0.4903], ["H", "2i", 0.4307, 0.6612, 0.0141], ["H", "2i", 0.4412, 0.6634, 0.734], ["H", "2i", 0.4875, 0.9395, 0.8918], ["H", "2i", 0.5155, 0.6032, 0.1642], ["N", "2i", 0.1373, 0.0421, 0.3243], ["N", "2i", 0.1994, 0.6685, 0.1514], ["N", "2i", 0.3506, 0.9481, 0.7057]], "relaxed_in": "r²SCAN+rVV10", "starting_structure": "a measured one from the Crystallography Open Database"}, "values": {"r²SCAN_gap_without_the_coupling_eV": 4.24, "r²SCAN_gap_with_the_coupling_eV": 4.25, "valence_top_at": "near k = (0.54, −0.17, 0.25)", "conduction_bottom_at": "zone-boundary point k = (0, 0.5, −0.5)", "valence_spin_splitting_meV": 0, "valence_spin_splitting_coefficient_α_eV_Å": 0, "conduction_spin_splitting_meV": 0, "conduction_spin_splitting_coefficient_α_eV_Å": 0}, "ground_state": {"method": "r²SCAN+rVV10", "program": "dft", "energy_above_hull_meV_per_atom": 149, "magnetic_order": "none"}, "notes_on_the_results": {"notes": ["Without the coupling, neither edge is a threefold level that lies clear of the other bands, so no split-off energy is given.", "The remaining notes are on the crystal's structure and ground state.", "Its volume ends 6% smaller than in the measured structure from which it began. The calculation leaves out thermal and zero-point expansion."]}, "run_times": {"this_property": ["r²SCAN single point, 2 runs (52 atoms): 4 s (24 k-points) and 10 s (120 k-points) on 16 vCPUs (AMD EPYC).", "r²SCAN single point with band energies, 2 runs (52 atoms, 24 k-points): 6 s (bands at 37 k-points) and 8 s (bands at 77 k-points) on 16 vCPUs (AMD EPYC).", "r²SCAN+SOC single point with band energies (52 atoms, 24 k-points, with a search for the band edges over many further k-points): 47 s on 16 vCPUs (Intel Xeon).", "Together these used 20 vCPU-minutes."]}}